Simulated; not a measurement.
{"property": "core-level binding energies and their shifts (XPS)", "surface": "4H-SiC(0001), with one OH on each top Si atom", "species": "What this step leaves on the surface.", "step": "First ligand exchange, on 4H-SiC(0001), with one OH on each top Si atom: SiH₃(NiPr₂) binds at O–H and loses NiPr₂ as HNiPr₂", "equation": "O–H* + SiH₃(NiPr₂) → O–SiH₃* + HNiPr₂", "notation": "A star marks what is bound to the surface. NiPr₂ is diisopropylamido.", "molecules": ["SiH₃(NiPr₂), (diisopropylamino)silane (DIPAS)", "HNiPr₂, diisopropylamine"], "structure_from": "r²SCAN+rVV10 in our DFT code relaxed it, after a search with a learned potential. In that functional the step's energy is -0.60 eV, where a negative one is downhill. That doesn't show that the step occurs, and the product may have lower forms.", "series": ["Core levels after a step on several surfaces: SiH₃(NiPr₂) binds at X–H and loses NiPr₂ as HNiPr₂, changing the surface"], "slab": "The slab was cut from the bulk crystal, with 4 bilayers and an H-capped back. The lowest bilayer and its H are held. The best arrangements from annealing with the learned potential PET-MAD-S were at most 0.01 eV lower in DFT. Here its cell has 48 C, 49 Si, 12 O and 26 H in all, on 0.98 nm², which makes 1.02 of the added species per nm². The full, ordered layer is an idealised ending. It ends on a hexagonally stacked bilayer, which is one of this polytype's two sorts of terrace.", "definition": "A binding energy is the energy that takes one electron out of that atom's core shell, with the other electrons relaxed and the nuclei held, as in the main line of an X-ray photoelectron spectrum (XPS). It counts from the clean face's vacuum level, with the substrate's own lines held where they are on the clean face, as spectra are aligned in practice. A measured spectrum counts from the sample's Fermi level, and so lies several eV lower, so it's the distances between the lines here, the substrate's included, that compare with one. A shift is this line less the other, so that a positive one is a higher binding energy. Its initial-state part is the change in the depth of the shell's Kohn–Sham level without a hole, and its final-state part is the rest, which is negative where the hole is better screened. Satellites, multiplets and vibrations are left out.", "method": "Plane-wave PAW DFT in VASP 6.6.1, in r²SCAN, HSE06 and PBEsol, all on that one structure, with a cutoff of 450 eV, real-space projectors, Gaussian smearing of 0.05 eV, the Γ point, and the Coulomb kernel cut off across the vacuum. The PAW files are C, Si_GW, O and H. Each energy is the difference of two self-consistent total energies, with and without the hole (ΔSCF). The hole is spherical and has no spin, and the rest of the core is frozen. The runs have no spin. The electron leaves the slab. Our own classical correction turns the thin slab, with a hole in every cell, into a thick solid with one hole. It treats the hole as a charge in a layered dielectric (after Komsa and Pasquarello, Phys. Rev. Lett. 110, 095505, 2013), whose permittivity is the slab's own answer to a field in r²SCAN. With a hole the bands' fillings are held, with few or no empty bands, so VASP's warnings of too few bands and of their order are expected. The energy is minimised until a step gains under 3 meV, or for at most 16 steps (twice, if those still gain over 30), in PBEsol from the ground state's orbitals, and then in each other functional from the last one's. That aims at the state which grows out of the ground state, though where the hole pulls an empty level down, electrons can drift into it. Charges are Bader's, from critic2, and count the hole's own. They're only a rough guide to a shift, since a hole makes its atom's basin swell, and the border between two atoms of one element moves easily. So a species' gain of Bader electrons overstates what the hole draws from the slab, most of all where its atom is bonded to the surface. A bond here is a distance within about 0.4 Å of the sum of two covalent radii. For H that is 0.3 Å, so a line's fragment may be named without an H that bridges to the surface.", "scale": "The calculation gives only differences, so each functional is made to match one measured line of each element, which no shift depends on: Si 2p3/2 at 107.1 eV in SiH4 gas (our estimate from the 107.3 eV that Ozaki et al., 2016 give for Si 2p, which we take for the doublet's centre); O 1s at 539.9 eV in H2O gas (as given by Ozaki et al., 2016); C 1s at 290.84 eV in CH4 gas (as given by Wang and Chong, 2025).", "known_errors": "Our lab check was on bare and ended faces of Si, Ge, diamond and SiC, small organic molecules on Si and Ge, and bare III–V faces. r²SCAN missed 31 measured shifts between two lines of one element in one sample by 0.12 eV on average, or 25% of their mean size (HSE06 by 0.12 eV and PBEsol by 0.14 eV), and by 0.6 at most, and had the right sign in 24 of the 25 of 0.2 eV or more. It missed 6 distances between lines of unlike elements by 0.17 eV on average, or 0.06% (HSE06 by 0.16 eV and PBEsol by 0.24 eV), and by 0.3 at most. In a change of those from one species or surface to another it missed by 0.23 eV, or 25% of the changes' mean size. That met our own marks. It had no case like this one, with such a species on this sort of substrate, so these values' errors may be larger. On the molecules by which we chose the PAW files, r²SCAN's shifts differed on average from those of all-electron PySCF, whose whole core relaxes, by 0.18 eV for Si (7%; 6 molecules; 0.11 eV in the final-state part alone), 0.03 eV for O (2%; 8 molecules; 0.05 eV in the final-state part alone) and 0.05 eV for C (1%; 10 molecules; 0.03 eV in the final-state part alone). In tests on a few insulators and semiconductors, a line moved by 0.03 eV on average and 0.16 at most with the holes twice as far apart, at the same coverage (21 holes, in PBEsol); by 0.03 eV on average and 0.10 at most with a thicker slab (9 holes, in PBEsol); by 0.01 eV on average and 0.08 at most with a finer k-mesh (15 holes, in PBEsol); by 0.03 eV on average and 0.13 at most with a cutoff of 600 eV and exact projectors (9 holes, in r²SCAN). Between our thin slabs of one compound, the distance of the substrate's own lines from each other varies by up to about 0.4 eV (0.7 in SrTiO₃). No shift of a surface species from a free molecule was checked against measurements, and such a one also has the error of the face's vacuum level. The lines are for this coverage, and include the field of the species in the other cells. In three PBEsol tests outside metals, a quarter of the coverage moved a line by 0.14 to 0.37 eV, or 14 to 27% of the species' change to the vacuum level. A line also depends on its structure: bonds 0.02 Å shorter moved one molecule's Hf 4f by 0.22 eV.", "substrate": {"about": "Its own lines are of a hole on one atom near the clean slab's middle, which is only 6 Å under its outermost atoms, moved by their initial-state shifts to the mean of that element's atoms there.", "binding_energy_eV": {"Si 2p3/2": {"r²SCAN": 105.33, "HSE06": 105.47, "PBEsol": 105.29}, "C 1s": {"r²SCAN": 287.65, "HSE06": 287.85, "PBEsol": 287.87}}, "electronic_permittivity_in_the_slab's_middle_in_r²SCAN": 6.6, "change_of_the_vacuum_level_from_the_clean_face's_in_r²SCAN_eV": -0.04}, "lines": [{"line": "Si 2p3/2", "atom": "Si1", "which_is": "Si in SiH3, bonded to 3 H, and to O of the surface", "atoms_like_it_with_itself": 1, "bond_lengths_ang": {"H": [1.47, 1.48, 1.49], "surface O": [1.62]}, "height_over_the_clean_face's_outermost_heavy_atom_ang": 1.6, "binding_energy_eV": {"r²SCAN": 106.3, "HSE06": 106.33, "PBEsol": 106.2}, "shifts": [{"from": "the substrate's own line", "eV": {"r²SCAN": 0.97, "HSE06": 0.87, "PBEsol": 0.9}, "initial-state_part_in_r²SCAN_eV": -0.4, "final-state_part_in_r²SCAN_eV": 1.37}, {"from": "free SiH3(NiPr2)'s Si bonded to 3 H and N", "eV": {"r²SCAN": -0.11, "HSE06": -0.11, "PBEsol": -0.19}, "initial-state_part_in_r²SCAN_eV": 0.83, "final-state_part_in_r²SCAN_eV": -0.94}], "in_r²SCAN": {"bader_charge_without_and_with_the_hole_e": [2.8, 2.23], "species'_gain_of_bader_electrons_with_the_hole": 0.26, "correction_for_the_hole's_images_already_included_eV": 3.7}}, {"line": "O 1s", "atom": "O2", "which_is": "surface O bonded to Si, and to Si of the species", "atoms_like_it_with_itself": 1, "bond_lengths_ang": {"Si": [1.62], "species Si": [1.62]}, "height_over_the_clean_face's_outermost_heavy_atom_ang": 0.0, "binding_energy_eV": {"r²SCAN": 536.48, "HSE06": 536.41, "PBEsol": 536.46}, "in_r²SCAN": {"bader_charge_without_and_with_the_hole_e": [-1.65, -0.94], "correction_for_the_hole's_images_already_included_eV": 3.38}}], "agreement_of_the_functionals": {"shifts_whose_sign_they_agree_on": 2, "shifts_whose_sign_they_disagree_on": 0, "their_mean_span": "0.09 eV, or 17% of the shifts' mean size"}, "clean_face's_top_atoms'_binding_energies_in_r²SCAN_eV": ["O bonded to H and Si, 0.0 Å deep: 536.83", "Si bonded to O and 3 C, 1.6 Å deep: 105.71"], "structure": {"about": "In Å, with z along the outward normal. The atoms with lines are numbered, and the rest of the species and the slab's nearest atoms follow.", "cell_ang": [[10.652, 0.0, 0.0], [-5.326, 9.225, 0.0], [0.0, 0.0, 24.0]], "atoms": ["Si1 0.00 0.00 0.00", "O2 0.15 0.06 -1.62", "H -1.17 -0.76 0.47", "H -0.04 1.38 0.55", "H 1.24 -0.65 0.52", "Si 0.09 0.08 -3.24", "H 2.19 -1.19 -1.07", "H -0.62 2.89 -1.16", "O -2.55 -1.43 -1.61", "H -3.35 -1.05 -1.21", "O 0.21 3.11 -1.61", "C 1.87 0.10 -3.85", "O 2.96 -1.39 -1.61", "C -0.80 -1.46 -3.84", "C -0.80 1.62 -3.86", "H 2.11 2.22 -1.21", "O -2.46 1.71 -1.60", "O 0.22 -3.05 -1.59", "H -0.60 -3.35 -1.17", "O 2.85 1.74 -1.60", "Si 2.77 -1.43 -3.26", "Si 2.76 1.65 -3.25", "Si 0.10 -3.00 -3.25", "Si 0.10 3.16 -3.26", "Si -2.58 -1.44 -3.25", "Si -2.56 1.64 -3.25"]}, "run_times": ["the ground state of a slab in VASP, in PBEsol and then r²SCAN and then HSE06, with its answer to a field (135 atoms): 668 s on 16 vCPUs (Intel Xeon).", "a core hole of a slab in VASP, in PBEsol and then r²SCAN and then HSE06, 2 runs (135 atoms): 482 to 483 s each on 16 vCPUs (Intel Xeon)."]}